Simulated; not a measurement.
{"formula": "CaNb(PO4)2", "space_group": "C2/m", "property": "band gap", "method": {"name": "HSE06, without phonons or spin–orbit coupling", "program": "dft", "known_error": "In our one test on a magnet of a 4d or 5d metal HSE06's gap was about 2 eV wider than the measured one, and in 44 magnetic insulators of 3d metals it missed by 0.7 eV on average."}, "notes": ["Whether the gap is direct is judged in the zone of the magnetic cell, which is twice as large as the crystal's primitive cell and folds its bands.", "An atomic sphere holds only a third to three quarters of a 4d or 5d ion's spin.", "The remaining notes are on the crystal's structure and ground state.", "r²SCAN can choose the wrong magnetic order, or give one to a crystal that really has none."], "values": {"band_gap_eV": 2.36, "gap_type": "indirect", "least_direct_gap_eV": 2.48, "sizes_of_the_largest_moments_within_atomic_spheres_μB": {"Nb": 0.47}}, "structure": {"cell": {"a": 8.114, "b": 5.334, "c": 7.141, "beta": 91.82}, "sites": [["Ca", "2a", 0, 0, 0], ["Nb", "2c", 0, 0, 0.5], ["P", "4i", 0.3591, 0, 0.7352], ["O", "4i", 0.2369, 0, 0.563], ["O", "4i", 0.2766, 0, 0.9193], ["O", "8j", 0.0338, 0.26, 0.2833]], "relaxed_in": "r²SCAN", "starting_structure": "a calculated one from the Alexandria database"}, "ground_state": {"method": "r²SCAN", "program": "dft", "energy_above_hull_meV_per_atom": 48, "band_gap_eV": 0.99, "magnetic_order": "antiferromagnetic"}, "run_times": {"this_property": ["HSE06 single point (24 atoms, 32 k-points, spin-polarised): 47 s on 16 vCPUs (AMD EPYC)."]}}